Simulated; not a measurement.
{"material": "amorphous Ag₂₂In₇Se₇₁", "family": "selector and phase-change alloys", "design": {"base": "Se", "second": "In", "second_percent": 7, "third": "Ag", "third_percent": 22, "fourth": null, "fourth_percent": 0}, "nominal_atomic_percent": {"Ag": 22.0, "In": 7.0, "Se": 71.0}, "method": "One cell of this glass, which learned potentials quenched from the melt and DFT then relaxed. One cell's values scatter about the glass's. The melts were cooled under a load, which was chosen to bring six trial glasses near their measured densities. So fast a quench leaves more disorder than a real glass has, and the composition may really crystallise or unmix. VASP then calculated the cells in r²SCAN+rVV10 at one k-point, without spin. A cell counts as relaxed if no force is over 0.15 eV/Å. A learned potential proposes how the ions follow a strain or a field, and directions in which it slides are pinned. That can leave one cell's modulus a fifth too high. The moduli are Voigt's averages, an upper bound. Neighbours are counted within 0.4 Å of the sum of their covalent radii but not across four-membered rings, and their means are over the atoms. The mean bond length averages each kind of bond's median. The formation energy is from the elements' crystals and molecules, whose runs had their own cutoff and k-meshes, with no correction. The electrons' responses are plain r²SCAN's. The spectrum is of independent electrons on a finer mesh, with the empty bands raised by HSE06's shift. Tauc's line is fitted where α is 100,000 to 400,000 per cm. The index is at 1550 nm, from that spectrum alone. The index leaves out the defects' absorption, below the Tauc gap or under 0.25 eV in r²SCAN. A nearly gapless cell's index can be a fifth from the others'.", "check_against_measurements": {"summary": "Against measurements on chalcogenide films and glasses, this method's mean error, and its root-mean-square error in a change, were: density 3% low and 4% (32 cases, and 1 with no value); Young's modulus 14% low and 20% (32 cases); index 7% high and 11% (18 cases); dielectric constant κ 4% high and 24% (8 cases, and 2 with no value); Tauc gap 22% low and 29% (27 cases). Over amorphous materials of all sorts, they were 1% high and 2% for 50 bond lengths, and 1% high and 13% for 53 coordination numbers. Between like materials the Tauc gap did no better than predicting no change. There were too few cases to judge dielectric constant κ. No formation energy or thermal conductivity was compared.", "properties": {"density": {"bar": "met", "least_change_taken_as_resolved": "10%"}, "Young's modulus": {"bar": "missed, with an error in a change of 20%, against a bar of 13% and 44% for predicting no change", "least_change_taken_as_resolved": "22%"}, "refractive index": {"bar": "missed, with an error in a change of 11%, against a bar of 3.5% and 22% for predicting no change", "least_change_taken_as_resolved": "13%"}, "mean bond length": {"bar": "missed, with an error in a change of 2.7% among films, against a bar of 2% and 22% for predicting no change", "least_change_taken_as_resolved": "4%"}, "mean coordination number": {"bar": "missed, with an error in a change of 13% (15% among films), against a bar of 10% and 69% for predicting no change", "least_change_taken_as_resolved": "17%"}}, "failed": {"Tauc gap, between like materials": "an error in a change of 29%, against a bar of 9% and 24% for predicting no change"}}, "atoms_in_the_cell": {"Ag": 23, "In": 7, "Se": 73}, "density_g_per_cm3": 5.815, "youngs_modulus_gpa": 30.882, "mean_coordination": 3.592, "mean_bond_length_angstrom": 2.628, "formation_energy_ev_per_atom": -0.064, "bulk_modulus_gpa": 32.441, "shear_modulus_gpa": 11.511, "failures": [], "structure_from_the_learned_potential": {"cubic_cell_side_angstrom": 13.685, "positions_angstrom": {"Ag": [[3.595, 5.671, 8.416], [3.786, 8.226, 9.978], [4.819, 2.224, 10.788], [12.883, 11.833, 12.711], [2.088, 0.724, 2.675], [12.353, 1.79, 6.992], [1.143, 8.96, 2.53], [1.51, 1.591, 13.298], [7.34, 5.024, 10.172], [9.711, 8.055, 12.315], [8.79, 0.727, 4.943], [4.703, 10.141, 0.698], [2.026, 10.249, 8.814], [8.604, 8.761, 4.048], [12.952, 3.867, 10.413], [10.736, 9.997, 6.854], [9.209, 3.273, 13.379], [10.771, 10.7, 0.938], [4.797, 5.912, 11.936], [1.793, 12.625, 10.395], [11.967, 1.18, 9.97], [0.138, 5.393, 0.827], [6.484, 7.776, 0.468]], "In": [[8.063, 11.948, 2.728], [3.585, 12.882, 6.551], [7.371, 11.123, 9.518], [0.454, 7.495, 10.855], [7.415, 13.212, 12.805], [3.665, 9.066, 5.838], [0.935, 3.303, 4.137]], "Se": [[11.854, 5.282, 6.678], [13.523, 10.948, 10.014], [13.183, 9.519, 0.518], [9.072, 8.391, 1.356], [0.809, 11.019, 4.101], [12.717, 7.393, 6.567], [10.695, 11.942, 3.164], [4.539, 9.56, 3.386], [1.177, 12.635, 0.694], [6.737, 5.226, 13.505], [11.769, 7.799, 9.683], [1.747, 7.477, 8.486], [10.958, 5.59, 9.813], [4.208, 13.555, 9.803], [1.366, 0.343, 7.285], [2.199, 9.299, 11.848], [12.617, 11.531, 7.804], [1.886, 3.318, 1.709], [4.217, 2.072, 4.125], [2.306, 6.921, 1.509], [10.544, 10.533, 12.046], [7.439, 4.734, 3.344], [13.424, 0.996, 4.401], [5.477, 0.727, 5.644], [4.739, 0.091, 0.575], [1.12, 9.663, 6.059], [5.495, 3.877, 8.744], [5.947, 3.982, 1.639], [4.875, 6.813, 6.34], [9.122, 8.186, 7.85], [6.179, 7.448, 10.227], [4.53, 5.871, 4.205], [3.079, 3.568, 5.593], [8.744, 12.029, 6.104], [9.309, 12.257, 10.981], [13.593, 3.984, 7.675], [10.355, 2.663, 5.267], [12.472, 7.529, 13.208], [7.188, 10.94, 0.521], [5.458, 11.986, 11.081], [8.721, 4.605, 7.311], [0.781, 1.49, 10.653], [6.812, 3.463, 6.789], [2.133, 2.046, 8.743], [7.333, 13.076, 7.638], [10.378, 6.746, 2.446], [8.081, 1.328, 9.74], [0.401, 7.053, 4.504], [5.921, 7.598, 3.156], [3.494, 7.906, 13.45], [11.181, 13.346, 7.965], [1.122, 5.126, 11.859], [12.973, 5.237, 3.525], [4.368, 10.702, 7.73], [9.878, 2.601, 9.094], [7.057, 10.804, 4.819], [7.443, 0.798, 2.659], [8.886, 6.816, 5.962], [7.005, 9.264, 7.754], [3.213, 12.081, 13.294], [7.282, 2.089, 11.867], [11.537, 2.016, 3.335], [2.916, 12.152, 3.996], [4.063, 2.092, 13.301], [12.673, 1.781, 0.206], [9.388, 5.537, 11.639], [7.198, 8.937, 11.711], [9.502, 4.57, 2.158], [9.13, 0.751, 0.912], [11.418, 0.378, 12.467], [11.886, 3.864, 13.184], [11.171, 9.879, 4.283], [3.083, 4.433, 10.717]]}}, "structure_relaxed_by_dft": {"cubic_cell_side_angstrom": 13.723, "positions_angstrom": {"Ag": [[3.73, 5.8, 8.403], [3.875, 8.27, 10.063], [4.855, 2.313, 10.865], [12.904, 11.856, 12.781], [1.75, 0.744, 2.85], [11.713, 1.711, 6.969], [0.927, 8.836, 2.673], [1.581, 1.874, 13.064], [7.343, 4.891, 10.491], [9.823, 8.14, 12.253], [9.142, 0.582, 5.21], [4.71, 10.193, 0.7], [2.113, 10.27, 8.859], [8.557, 8.917, 4.008], [12.823, 3.955, 10.441], [10.978, 9.773, 7.014], [9.383, 3.1, 13.295], [10.858, 10.753, 1.045], [4.694, 5.852, 11.846], [1.87, 12.677, 10.291], [12.009, 1.294, 9.892], [0.243, 5.351, 0.626], [6.603, 7.865, 0.579]], "In": [[8.136, 12.008, 2.798], [3.568, 12.87, 6.325], [7.328, 11.049, 9.713], [0.454, 7.661, 10.873], [7.507, 13.258, 12.877], [3.719, 9.086, 5.873], [0.71, 3.286, 5.12]], "Se": [[11.724, 5.335, 6.528], [13.671, 10.928, 10.11], [13.286, 9.541, 0.513], [9.213, 8.407, 1.41], [0.679, 11.004, 4.151], [12.778, 7.371, 6.496], [10.796, 11.909, 3.303], [4.531, 9.636, 3.418], [1.071, 12.847, 0.67], [6.576, 5.352, 13.53], [11.743, 7.885, 9.692], [1.832, 7.51, 8.518], [10.874, 5.703, 9.772], [4.277, 13.67, 9.885], [1.355, 0.25, 7.182], [2.284, 9.403, 11.918], [12.703, 11.5, 7.875], [1.683, 3.148, 1.6], [4.098, 1.991, 3.98], [2.242, 6.966, 1.442], [10.588, 10.606, 12.202], [7.598, 4.713, 3.298], [13.371, 0.941, 4.555], [5.461, 0.689, 5.433], [4.615, 0.207, 0.702], [1.141, 9.681, 6.112], [5.55, 3.959, 8.833], [5.971, 4.06, 1.677], [4.966, 6.833, 6.346], [9.094, 8.116, 7.783], [6.252, 7.378, 10.289], [4.628, 5.903, 4.15], [3.279, 3.582, 5.535], [8.705, 12.024, 6.279], [9.364, 12.291, 11.021], [13.395, 3.887, 7.538], [10.299, 2.779, 4.944], [12.559, 7.581, 13.209], [7.2, 11.029, 0.584], [5.43, 12.099, 11.251], [8.682, 4.606, 7.148], [0.801, 1.462, 10.509], [6.748, 3.415, 6.842], [2.113, 2.029, 8.573], [7.262, 13.102, 7.796], [10.511, 6.717, 2.467], [8.058, 1.278, 9.848], [0.66, 6.927, 4.591], [6.009, 7.677, 3.219], [3.539, 7.916, 13.469], [11.125, 13.174, 8.171], [1.072, 5.167, 11.714], [13.426, 5.092, 3.457], [4.38, 10.814, 7.72], [9.816, 2.612, 9.171], [7.025, 10.916, 4.884], [7.698, 0.88, 2.762], [8.771, 6.777, 5.87], [7.035, 9.32, 7.763], [3.167, 12.254, 13.428], [7.287, 2.154, 12.032], [11.67, 1.988, 3.204], [2.81, 12.094, 3.845], [4.045, 2.24, 13.378], [12.857, 1.804, 0.093], [9.497, 5.588, 11.753], [7.296, 8.946, 11.733], [9.591, 4.612, 1.964], [9.307, 0.799, 0.986], [11.549, 0.433, 12.388], [11.936, 3.868, 13.169], [11.157, 9.803, 4.403], [3.008, 4.444, 10.518]]}}, "run_times": ["melt and quench on the learned potential PET-MAD-S 1.6 (with VASP's single points, to correct its pressure), 6 runs (97 to 103 atoms): 4,909 to 7,187 s each on 4 vCPUs (AMD EPYC).", "r²SCAN+rVV10 relaxation in VASP, 6 runs (97 to 103 atoms): 751 to 1,980 s each on 16 vCPUs (AMD EPYC, Intel Xeon).", "r²SCAN response to a field in VASP, with no result, 3 runs: 113 to 140 s each on 16 vCPUs (AMD EPYC, Intel Xeon).", "r²SCAN+rVV10 elastic constants in VASP, 6 runs (97 to 103 atoms): 834 to 1,515 s each on 16 vCPUs (AMD EPYC, Intel Xeon).", "HSE06 levels in VASP, 4 runs (97 to 103 atoms): 205 to 371 s each on 16 vCPUs (AMD EPYC, Intel Xeon).", "r²SCAN optical spectrum in VASP, 4 runs (97 to 103 atoms): 514 to 822 s each on 16 vCPUs (AMD EPYC, Intel Xeon).", "r²SCAN response to a field in VASP (103 atoms): 4,829 s on 16 vCPUs (Intel Xeon).", "r²SCAN+rVV10 force constants in VASP (103 atoms): 659 s on 16 vCPUs (AMD EPYC)."]}